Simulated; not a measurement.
{"formula": "Ca4Al6WO16", "space_group": "I-43m", "property": "the elastic constants, and the bulk, shear and Young's moduli, in a hybrid", "method": {"name": "small strains in a hybrid, starting from the crystal as relaxed in B3LYP", "program": "dft", "run_in": "B3LYP", "as_run": ["The DFT code strained the relaxed crystal in B3LYP. Its stresses are corrected for a coarse k-mesh by runs of r²SCAN."], "in_general": "The crystal is strained slightly along each independent direction, in the hybrid that relaxed it and its own magnetic order. Each cell's atoms are relaxed on a coarse k-mesh, and r²SCAN's change of stress on a fine one corrects for that, except in a magnetic or correlated insulator, or where a strain nearly closes r²SCAN's gap. The moduli are Hill's means at 0 K. The DFT code relaxes the crystal and each strained cell's atoms, and gives the stresses. Our own scripts combine them and fit the constants."}, "notes": ["The DFT code strained the relaxed crystal in B3LYP. Its stresses are corrected for a coarse k-mesh by runs of r²SCAN."], "values": {"bulk_modulus_in_GPa": 87, "shear_modulus_in_GPa": 38, "Young's_modulus_in_GPa": 100}, "structure": {"cell": {"a": 9.42}, "sites": [["Ca", "8c", 0.2479, 0.2479, 0.2479], ["Al", "12d", 0.25, 0.5, 0], ["W", "2a", 0, 0, 0], ["O", "8c", 0.1088, 0.1088, 0.1088], ["O", "24g", 0.1534, 0.1534, 0.5421]], "relaxed_in": "B3LYP", "starting_structure": "a calculated one from the Materials Project"}, "notes_on_the_results": {"notes": ["Elastic constants in GPa (atoms relaxed under strains of about 1%): C₁₁ = 115, C₁₂ = 72.9, C₄₄ = 56.7.", "A polycrystal, by Hill's mean: bulk modulus 87.0 GPa, shear modulus 38.2 GPa, Young's modulus 99.9 GPa, Poisson's ratio 0.31.", "Held at B3LYP's lattice and not its own, and with its atoms relaxed, r²SCAN gives a bulk modulus of 83.3 GPa and a shear modulus of 37.2 GPa."]}, "run_times": {"this_calculation": ["r²SCAN relaxation in a fixed cell for the elastic constants, 3 runs (27 atoms, 4×4×4 k-mesh): from 8 s (4 steps) to 33 s (5 steps) on 16 vCPUs (AMD EPYC), summing to 61 s.", "B3LYP relaxation in a fixed cell for the elastic constants, 2 runs (27 atoms, 2×2×2 k-mesh, 4 steps): 15 to 26 s each on 16 vCPUs (AMD EPYC).", "r²SCAN single point for the elastic constants, 4 runs (27 atoms): from 7 s (2×2×2 k-mesh) to 24 s (4×4×4 k-mesh) on 4 vCPUs (AMD EPYC), summing to 62 s.", "Together these used 31 vCPU-minutes."]}}